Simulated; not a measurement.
{"material": "amorphous Sc₀.₆Y₀.₄O₀.₉₁N₀.₃₉ on GaN", "family": "amorphous insulators on GaN and silicon carbide", "design": {"channel": "GaN", "host": "Sc", "guest": "Y", "share": 0.4, "nitrogen": 0.3}, "what": "one cell of amorphous Sc₀.₆Y₀.₄O₀.₉₁N₀.₃₉", "formula": "Sc27Y18N17O42", "method": "Quenched from the melt with the learned potential PET-MAD, which also gave the vibrations, and relaxed with its cell in r²SCAN (our DFT code). The gap with vibrations is from one snapshot, so its difference from the gap at rest is noisy. A gap is at Γ. It passes over one filled level for every 20 anions, and up to as many empty ones that are spread over fewer than ten atoms. The optical permittivity is from r²SCAN in VASP.", "check_against_measurements": {"summary": "Barriers for holes were compared with 18 photoemission values from three groups, mostly of simple oxides on GaN. A change of insulator within one group's values was 0.63 eV off, against 1.03 eV for predicting no change, but among the metal oxides alone it was hardly better than predicting no change. Barriers for electrons failed the same check (1.6 eV off, no better than no change), and oxynitrides, the interface's own dipole and the other properties are unchecked.", "properties": {"barrier for holes": {"bar": "missed, with an error in a change of 0.63 eV, where 0.5 was allowed and predicting no change gives 1.03", "least_change_taken_as_resolved": "0.65 eV"}}, "failed": {"barrier for electrons": "an error in a change of 1.63 eV, against a bar of 0.50 and 1.60 for predicting no change"}}, "known_limit": "Against 12 measured cases on GaN and SiC, ten of this method's conduction edges were within about 0.8 eV, as often high as low. MgO's was about 3 eV too low, and that of an oxide of Al and Ti 1.5 eV too high. So a change in the barrier for electrons between insulators was no better than predicting none.", "caveats": ["By our own rule, a cell is partly crystallised if its cations' strongest Bragg peak is over half a perfect crystal's. Glassy ones have 0.15 to 0.4 of it, and some lie between.", "The hybrid's gaps of these glasses can miss those of real films by about 2 eV either way. Silica's is 9.9 eV against a measured 8.9 (Afanas'ev and Stesmans, 2000), and MgO's barriers on GaN are 2.3 eV for holes and 0.1 for electrons, against a measured 1.2 and 2.8 (Supardan and colleagues, 2019)."], "quench_ps": 13.8, "partly_crystallised": false, "density_g_cm3": 4.021, "optical_permittivity_zz": 4.468, "gap_ev": {"r2scan": 2.861, "hse06": 3.666, "dielectric_dependent_pbe0": 4.194, "dielectric_dependent_pbe0_with_vibrations": 4.118}, "cations": {"Sc": {"anions_around": 5.0, "median_bond_angstrom": 2.093}, "Y": {"anions_around": 5.833, "median_bond_angstrom": 2.317}}, "largest_force_left_ev_angstrom": 0.03, "structure_from_learned_potential": {"lattice_angstrom": [[11.542, 0.0, 0.0], [0.0, 11.542, 0.0], [0.0, 0.0, 11.542]], "sites_fractional": [["N", 0.9453, 0.8349, 0.3779], ["O", 0.2167, 0.3485, 0.926], ["Sc", 0.6267, 0.0525, 0.5338], ["O", 0.8326, 0.6721, 0.5508], ["Sc", 0.1418, 0.2233, 0.3424], ["Y", 0.358, 0.2577, 0.9965], ["O", 0.7009, 0.954, 0.6747], ["O", 0.4339, 0.8578, 0.8084], ["Y", 0.6072, 0.5743, 0.42], ["O", 0.741, 0.2708, 0.118], ["O", 0.1137, 0.1918, 0.5079], ["Y", 0.9046, 0.5307, 0.6509], ["Sc", 0.8644, 0.2038, 0.5247], ["Y", 0.2805, 0.9549, 0.8969], ["O", 0.9221, 0.0376, 0.5033], ["Sc", 0.9776, 0.855, 0.8591], ["Sc", 0.2266, 0.7032, 0.0342], ["N", 0.7047, 0.1985, 0.6032], ["Y", 0.8781, 0.0062, 0.3169], ["O", 0.3349, 0.5445, 0.7652], ["Sc", 0.9553, 0.6233, 0.0454], ["Y", 0.6461, 0.3619, 0.7174], ["Sc", 0.8715, 0.6706, 0.367], ["Sc", 0.1375, 0.7501, 0.7112], ["O", 0.5022, 0.3369, 0.8772], ["Y", 0.8416, 0.8586, 0.5513], ["O", 0.8629, 0.7481, 0.9428], ["O", 0.4735, 0.3171, 0.6007], ["Y", 0.1626, 0.5308, 0.3132], ["O", 0.1109, 0.5483, 0.9977], ["O", 0.9681, 0.1529, 0.6897], ["Y", 0.7765, 0.9163, 0.033], ["O", 0.7033, 0.7194, 0.3543], ["Sc", 0.0878, 0.0375, 0.5882], ["O", 0.2307, 0.3464, 0.6842], ["N", 0.2228, 0.0374, 0.7239], ["Sc", 0.9182, 0.2696, 0.1928], ["Sc", 0.045, 0.8084, 0.2401], ["O", 0.2344, 0.0972, 0.0251], ["O", 0.6709, 0.0224, 0.906], ["O", 0.7476, 0.2512, 0.8475], ["Sc", 0.1415, 0.3919, 0.0765], ["Sc", 0.3792, 0.0516, 0.4211], ["N", 0.0503, 0.3735, 0.2568], ["Sc", 0.3561, 0.7787, 0.2399], ["O", 0.7892, 0.5023, 0.3159], ["N", 0.1413, 0.8057, 0.8933], ["Sc", 0.7085, 0.4427, 0.1697], ["N", 0.5555, 0.401, 0.3078], ["O", 0.9192, 0.008, 0.9148], ["N", 0.4625, 0.0356, 0.6117], ["N", 0.4333, 0.9259, 0.3089], ["Y", 0.3706, 0.0379, 0.1602], ["Sc", 0.1697, 0.4726, 0.8123], ["Y", 0.6137, 0.1942, 0.9698], ["O", 0.4424, 0.1084, 0.8643], ["N", 0.2974, 0.1557, 0.304], ["Y", 0.3581, 0.1866, 0.706], ["Y", 0.8811, 0.3652, 0.9148], ["Sc", 0.6387, 0.173, 0.2397], ["N", 0.4979, 0.1846, 0.1296], ["O", 0.9493, 0.673, 0.2024], ["N", 0.3117, 0.3938, 0.1475], ["Sc", 0.4362, 0.6814, 0.7068], ["Sc", 0.482, 0.767, 0.9778], ["N", 0.9351, 0.3656, 0.5543], ["O", 0.8194, 0.2327, 0.3478], ["O", 0.9983, 0.2605, 0.0353], ["O", 0.0136, 0.3955, 0.7888], ["O", 0.6748, 0.4443, 0.5483], ["Sc", 0.4495, 0.514, 0.9048], ["N", 0.3813, 0.6231, 0.0274], ["Sc", 0.5471, 0.9835, 0.7742], ["Sc", 0.3935, 0.3071, 0.2819], ["O", 0.0785, 0.5959, 0.7115], ["Sc", 0.6032, 0.3092, 0.4693], ["N", 0.8359, 0.4997, 0.0457], ["Sc", 0.0633, 0.2924, 0.6519], ["O", 0.7764, 0.491, 0.7945], ["O", 0.0182, 0.1314, 0.2383], ["O", 0.7174, 0.0146, 0.1886], ["Sc", 0.9243, 0.4222, 0.3895], ["O", 0.9572, 0.9276, 0.1372], ["O", 0.6356, 0.7923, 0.0668], ["Y", 0.7118, 0.6125, 0.9348], ["O", 0.2813, 0.4107, 0.403], ["O", 0.5884, 0.5052, 0.0574], ["O", 0.9964, 0.8639, 0.6838], ["N", 0.5459, 0.6435, 0.8438], ["Y", 0.3484, 0.454, 0.5753], ["O", 0.289, 0.7559, 0.639], ["N", 0.1967, 0.7048, 0.2166], ["Sc", 0.4495, 0.5295, 0.1642], ["O", 0.5482, 0.1531, 0.3954], ["O", 0.2309, 0.9736, 0.4919], ["Sc", 0.3212, 0.9264, 0.6274], ["O", 0.4793, 0.6616, 0.2764], ["O", 0.4727, 0.5992, 0.5601], ["N", 0.349, 0.8593, 0.065], ["Y", 0.0475, 0.0763, 0.0517], ["O", 0.7124, 0.9529, 0.4201], ["Y", 0.8081, 0.0904, 0.766], ["Y", 0.6157, 0.8564, 0.2755], ["O", 0.015, 0.5637, 0.4201]]}, "structure_after_r2scan": {"lattice_angstrom": [[11.307, -0.005, -0.102], [-0.005, 11.892, 0.154], [-0.102, 0.154, 11.441]], "sites_fractional": [["N", 0.9433, 0.8299, 0.3817], ["O", 0.2028, 0.3528, 0.9311], ["Sc", 0.6238, 0.0605, 0.5281], ["O", 0.8423, 0.6778, 0.5702], ["Sc", 0.161, 0.2669, 0.3784], ["Y", 0.3522, 0.257, 0.9768], ["O", 0.6999, 0.9609, 0.6714], ["O", 0.4365, 0.8638, 0.8085], ["Y", 0.6056, 0.5777, 0.4178], ["O", 0.7358, 0.2696, 0.1155], ["O", 0.1802, 0.1856, 0.5403], ["Y", 0.9133, 0.5189, 0.6358], ["Sc", 0.8688, 0.1963, 0.5175], ["Y", 0.2755, 0.9476, 0.8974], ["O", 0.9376, 0.0431, 0.4883], ["Sc", 0.9747, 0.8528, 0.8622], ["Sc", 0.222, 0.7016, 0.0394], ["N", 0.71, 0.1966, 0.6015], ["Y", 0.8849, 0.998, 0.3121], ["O", 0.3403, 0.5384, 0.7654], ["Sc", 0.9504, 0.6181, 0.0587], ["Y", 0.6494, 0.3563, 0.7063], ["Sc", 0.865, 0.6719, 0.3809], ["Sc", 0.1298, 0.7473, 0.7101], ["O", 0.5076, 0.3439, 0.8815], ["Y", 0.8336, 0.8571, 0.5518], ["O", 0.8606, 0.7444, 0.9495], ["O", 0.4836, 0.3202, 0.589], ["Y", 0.132, 0.5446, 0.3238], ["O", 0.1089, 0.5529, 0.0192], ["O", 0.9733, 0.1441, 0.6818], ["Y", 0.7732, 0.9156, 0.0323], ["O", 0.6977, 0.7372, 0.3926], ["Sc", 0.0967, 0.0315, 0.5877], ["O", 0.2402, 0.3467, 0.6958], ["N", 0.2268, 0.0188, 0.7208], ["Sc", 0.9162, 0.2721, 0.1891], ["Sc", 0.0448, 0.8036, 0.2447], ["O", 0.231, 0.0928, 0.0157], ["O", 0.6704, 0.0263, 0.9044], ["O", 0.7534, 0.2498, 0.8438], ["Sc", 0.147, 0.3963, 0.0869], ["Sc", 0.3626, 0.0521, 0.4192], ["N", 0.0388, 0.3825, 0.2616], ["Sc", 0.359, 0.7821, 0.2433], ["O", 0.7725, 0.5254, 0.3086], ["N", 0.1404, 0.7992, 0.8899], ["Sc", 0.7013, 0.4417, 0.1679], ["N", 0.5478, 0.4111, 0.3038], ["O", 0.9222, 0.0048, 0.9143], ["N", 0.4578, 0.0368, 0.601], ["N", 0.4315, 0.9318, 0.3108], ["Y", 0.3638, 0.0379, 0.1575], ["Sc", 0.173, 0.4685, 0.8055], ["Y", 0.6136, 0.1967, 0.9643], ["O", 0.4436, 0.1189, 0.8504], ["N", 0.2865, 0.1652, 0.301], ["Y", 0.3457, 0.1759, 0.6798], ["Y", 0.884, 0.3668, 0.9111], ["Sc", 0.6465, 0.162, 0.2352], ["N", 0.4937, 0.1811, 0.1262], ["O", 0.96, 0.6596, 0.222], ["N", 0.3239, 0.3897, 0.1367], ["Sc", 0.4361, 0.6726, 0.7064], ["Sc", 0.4826, 0.7671, 0.9813], ["N", 0.9655, 0.3403, 0.5323], ["O", 0.7943, 0.2605, 0.3492], ["O", 0.9994, 0.2645, 0.0352], ["O", 0.0113, 0.3923, 0.7753], ["O", 0.7083, 0.4383, 0.5336], ["Sc", 0.4536, 0.516, 0.9149], ["N", 0.3779, 0.6263, 0.0285], ["Sc", 0.545, 0.9908, 0.773], ["Sc", 0.4131, 0.2884, 0.2565], ["O", 0.079, 0.5934, 0.7131], ["Sc", 0.6176, 0.3132, 0.4506], ["N", 0.835, 0.4939, 0.0444], ["Sc", 0.0731, 0.2802, 0.6581], ["O", 0.7762, 0.4853, 0.7859], ["O", 0.9946, 0.132, 0.2312], ["O", 0.7202, 0.0145, 0.1834], ["Sc", 0.8961, 0.4175, 0.3868], ["O", 0.9628, 0.9214, 0.1378], ["O", 0.6301, 0.8045, 0.0808], ["Y", 0.7188, 0.605, 0.9189], ["O", 0.2486, 0.4152, 0.4154], ["O", 0.5845, 0.5119, 0.0587], ["O", 0.9908, 0.8655, 0.6861], ["N", 0.5449, 0.6487, 0.8491], ["Y", 0.352, 0.4493, 0.5764], ["O", 0.2873, 0.7502, 0.6425], ["N", 0.1993, 0.7063, 0.2279], ["Sc", 0.4437, 0.5311, 0.1719], ["O", 0.5475, 0.1651, 0.3853], ["O", 0.2271, 0.9591, 0.4898], ["Sc", 0.3271, 0.9146, 0.6278], ["O", 0.4836, 0.6656, 0.2791], ["O", 0.4803, 0.5882, 0.5657], ["N", 0.3485, 0.8585, 0.0687], ["Y", 0.0421, 0.0827, 0.0538], ["O", 0.7143, 0.9687, 0.4146], ["Y", 0.81, 0.0917, 0.7646], ["Y", 0.6155, 0.8608, 0.2814], ["O", 0.9881, 0.5542, 0.4425]]}, "run_times": ["r²SCAN and HSE06 on the channel's crystal in our DFT code (4 atoms): 11 s on 16 vCPUs (Intel Xeon).", "melt, quench and vibrations of the glass with PET-MAD, 6 runs (104 atoms): 1,626 to 2,167 s each on 4 vCPUs (AMD EPYC).", "r²SCAN relaxation of the glass in our DFT code, 6 runs (104 atoms): 159 to 746 s each on 16 vCPUs (Intel Xeon).", "levels of the glass in our DFT code, once with HSE06 and twice with dielectric-dependent PBE0, 6 runs (104 atoms): 358 to 598 s each on 16 vCPUs (Intel Xeon).", "melt and quench of the insulator on the channel with PET-MAD, 10 runs (291 atoms): 619 to 1,644 s each on 16 vCPUs (AMD EPYC, Intel Xeon).", "r²SCAN relaxation of the stack in our DFT code, 10 runs (381 atoms): 455 to 1,761 s each on 16 vCPUs (Intel Xeon)."]}